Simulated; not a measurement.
{"formula": "AgPt2S4", "space_group": "P2/m", "property": "band gap", "method": {"name": "HSE06, without phonons or spin–orbit coupling, but for the values that name the coupling", "program": "dft", "known_error": "In our tests on nine compounds of Pd, Pt or Ir without moments, none an oxide, fluoride or chloride, HSE06 missed the measured gap by 0.3 eV on average, either way."}, "notes": ["HSE06's band edges were sought on its k-mesh, at points where the ground state's bands lie at or near their edges, and where its own levels pointed to a narrower gap. So a place that symmetry doesn't fix is usually taken from those bands, and is only rough.", "The change that spin–orbit coupling makes to the gap is from HSE06 made self-consistent with it.", "Coordinates of k are in the reciprocal axes of the conventional cell."], "values": {"band_gap_eV": 1.07, "gap_type": "indirect", "valence_top_at": "zone-boundary point k = (0, 0.5, 0)", "conduction_bottom_at": "near k = (0.29, 0.5, 0.25)", "least_direct_gap_eV": 1.59, "least_direct_gap_at": "near k = (0.27, 0.5, 0.21)", "band_gap_with_spin_orbit_eV": 1.12, "least_direct_gap_with_spin_orbit_eV": 1.59}, "structure": {"cell": {"a": 6.291, "b": 7.149, "c": 6.822, "beta": 117.3}, "sites": [["Ag", "2m", 0.2184, 0, 0.4045], ["Pt", "1b", 0, 0.5, 0], ["Pt", "1h", 0.5, 0.5, 0.5], ["Pt", "2j", 0.5, 0.2549, 0], ["S", "2m", 0.2537, 0, 0.7862], ["S", "2n", 0.229, 0.5, 0.7966], ["S", "4o", 0.3003, 0.2805, 0.2249]], "relaxed_in": "r²SCAN", "starting_structure": "a guess, made by putting other elements into another crystal's structure, and relaxing or resizing it with learned potentials"}, "ground_state": {"method": "r²SCAN", "program": "dft", "energy_above_hull_meV_per_atom": 0, "band_gap_eV": 0.44, "band_gap_with_spin_orbit_eV": 0.48, "magnetic_order": "none"}, "run_times": {"this_property": ["HSE06 single point with band energies, 2 runs (14 atoms): 21 s (20 k-points, bands at 2 k-points) and 57 s (72 k-points, bands at 8 k-points) on 16 vCPUs (AMD EPYC).", "HSE06+SOC single point with band energies (14 atoms, 20 k-points, bands at 2 k-points): 1.8 min on 32 vCPUs (AMD EPYC).", "Together these used 77 vCPU-minutes."]}}